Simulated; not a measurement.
{"formula": "LaNi5", "space_group": "P6/mmm", "property": "the elastic constants, and the bulk, shear and Young's moduli", "method": {"name": "small strains, starting from the crystal as relaxed in revTPSS", "program": "VASP 6.6.1", "run_in": "revTPSS", "as_run": ["VASP strained the relaxed crystal, in revTPSS."], "in_general": "The cell is strained slightly along each independent direction, its atoms are relaxed, and the elastic constants are read from the stresses, in the ground state's own method and magnetic order. The moduli are Hill's means for a dense polycrystal at 0 K. They say how a perfect crystal gives at first, and nothing of when it yields or breaks. Our DFT code, VASP or ABINIT gives the forces and stresses, and our own scripts fit the constants to them. Outside our DFT code they also relax the atoms, and they correct VASP's stress for its cutoff."}, "notes": ["VASP strained the relaxed crystal, in revTPSS."], "caution": "Some of these results are doubtful; see the notes after them.", "values": {"bulk_modulus_in_GPa": null, "shear_modulus_in_GPa": null, "Young's_modulus_in_GPa": null}, "structure": {"cell": {"a": 4.922, "c": 3.913}, "sites": [["La", "1a", 0, 0, 0], ["Ni", "2c", "1/3", "2/3", 0], ["Ni", "3g", 0.5, 0, 0.5]], "relaxed_in": "revTPSS", "starting_structure": "a measured one from the Crystallography Open Database"}, "notes_on_the_results": {"notes": ["Stiffness: no reliable result. A strained cell lies 4.1 meV per atom lower than it would if its stress were linear in the strain, so the stresses give no reliable elastic constants. That can happen where a strain lets an open shell's orbitals or spins settle into another state, or where the crystal is near an instability.", "A linear fit to the stresses all the same gives, in GPa, C₁₁ = 239, C₁₂ = 121, C₁₃ = 105, C₃₃ = 310, C₄₄ = 76.1 (atoms relaxed under strains of about 2%, x along a and y in the plane of a and b). Hill's mean of those gives a bulk modulus of 161 GPa and a shear modulus of 71.3 GPa. These numbers may be far off, and don't count as results."]}, "run_times": {"this_calculation": ["The learned potential PET-OMat, finite-difference Hessian to precondition DFT's relaxation, 5 runs (6 atoms): 1 to 10 s each on 4 vCPUs (AMD EPYC), summing to 19 s.", "VASP, revTPSS relaxation in a fixed cell for the elastic constants, 4 runs (6 atoms, 3,332 k-points, spin-polarised): from 11 min to 96 min (both of those: 1 step) on 32 vCPUs (AMD EPYC), summing to 4.2 h.", "VASP, revTPSS relaxation in a fixed cell for the elastic constants (6 atoms, 3,332 k-points, spin-polarised, 1 step): 4.6 h on 16 vCPUs (AMD EPYC).", "Together these used 208 vCPU-hours."]}}